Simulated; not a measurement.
{"formula": "Sr2La2MgTi3O12", "space_group": "P1", "property": "relaxed structure and formation energy", "method": {"name": "r²SCAN", "program": "dft", "known_error": "On oxides and halides in our tests, it missed measured formation enthalpies by 0.07 eV per atom and volumes by 1% on average. Its competing phases and elements may have used any of our builds. Put on one zero, their energies agreed within 0.13 meV per atom in nine of ten, but about one magnetic run in fifty ended in another state."}, "notes": ["A learned potential took the relaxation's first steps, and DFT finished it. No distortion of lower symmetry was looked for, except any that an order of spins or orbitals brings, so the crystal may be unstable against one.", "The hull is built from a list of measured and predicted phases of these elements, in the same method. Most of those were relaxed by a learned potential and then loosely by DFT, which in a few left the potential's cell as it was.", "In our tests the cohesive energies of 22 transition metals missed by 0.4 eV per atom on average, and a compound carries its elements' errors in proportion.", "A label such as Sr1 counts that element's sites, in the structure's order.", "The relaxed crystal is itself among the listed phases, one from the Materials Project.", "The gap in r²SCAN is typically 20 to 30% too narrow, by our tests."], "caution": "Some of these results are doubtful; see the notes after them.", "values": {"formation_energy_eV_per_atom": -3.494, "energy_above_hull_meV_per_atom": 16, "cohesive_energy_eV_per_atom": 6.56, "band_gap_eV": 2.54, "density_g_per_cm3": 5.59, "volume_Å3_per_atom": 12.07, "magnetic_order": "none", "dimensions_of_bonding": 3, "is_polar": true, "nearest_neighbours_Å": {"Ti–O": 1.89, "Mg–O": 2.04, "La–O": 2.41, "Sr–O": 2.5}, "neighbours": {"Sr1 and Sr2": "12 O at 2.50 to 3.11 Å [distorted SrO₁₂ cuboctahedron]", "La1": "12 O at 2.41 to 3.21 Å [distorted LaO₁₂ cuboctahedron]", "La2": "11 O at 2.42 to 3.12 Å [1 more O at 3.25 Å]", "Mg": "6 O at 2.04 to 2.07 Å [MgO₆ octahedron]", "Ti1, Ti2 and Ti3": "6 O at 1.89 to 2.07 Å [TiO₆ octahedron, angles 86 to 94°]", "O1": "1 Ti at 1.94 Å, 1 Mg at 2.04 Å, 2 La at 2.42 and 3.08 Å and 2 Sr at 2.67 and 2.78 Å", "O2, O4 and O12": "2 Ti at 1.94 to 2.03 Å (159 to 162° apart), 1 La at 2.47 to 2.57 Å and 2 Sr at 2.69 to 2.91 Å", "O3 and O5": "1 Ti at 1.92 to 1.93 Å, 1 Mg at 2.04 to 2.07 Å, 1 La at 2.41 to 2.42 Å and 2 Sr at 2.71 to 2.90 Å", "O6": "1 Ti at 1.89 Å, 1 Mg at 2.07 Å, 2 Sr at 2.51 and 3.07 Å and 2 La at 2.54 and 3.06 Å", "O7, O9 and O11": "2 Ti at 1.91 to 2.07 Å (162 to 167° apart), 2 Sr (1 at 2.50 to 2.62 and 1 at 3.06 to 3.11 Å) and 2 La at 2.64 to 2.95 Å", "O8 and O10": "1 Ti at 1.91 to 1.93 Å, 1 Mg at 2.05 to 2.06 Å, 2 Sr (1 at 2.51 to 2.54 and 1 at 3.02 to 3.05 Å) and 2 La at 2.57 to 2.74 Å"}, "shortest_distances_of_other_pairs_Å": {"La–Mg": 3.23, "La–Ti": 3.28, "Sr–Ti": 3.3, "Sr–Mg": 3.3, "Sr–La": 3.77, "Ti–Ti": 3.9, "Mg–Ti": 3.91}, "lowest_mixture_of_other_formulas": [{"formula": "SrTiO3", "space_group": "I4/mcm", "share_of_atoms": 0.5, "formation_energy_eV_per_atom": -3.454, "structure_is_from": "the Materials Project"}, {"formula": "La2MgTiO6", "space_group": "P2_1/c", "share_of_atoms": 0.5, "formation_energy_eV_per_atom": -3.567, "structure_is_from": "the Materials Project"}], "energy_above_that_mixture_meV_per_atom": 16}, "structure": {"cell": {"a": 5.549, "b": 5.56, "c": 7.825, "alpha": 89.96, "beta": 89.98, "gamma": 90}, "sites": [["Sr", "1a", 0, 0, 0], ["Sr", "1a", 0.4732, 0.4988, 0.4889], ["La", "1a", 0.5013, 0.4953, 0.007], ["La", "1a", 0.9615, 0.988, 0.4812], ["Mg", "1a", 0.4858, 0.9971, 0.2435], ["Ti", "1a", 0.4775, 0.9972, 0.7426], ["Ti", "1a", 0.9812, 0.4954, 0.7452], ["Ti", "1a", 0.9892, 0.4964, 0.2441], ["O", "1a", 0.2049, 0.7661, 0.2789], ["O", "1a", 0.217, 0.7706, 0.7076], ["O", "1a", 0.2588, 0.2819, 0.2138], ["O", "1a", 0.2625, 0.2714, 0.7755], ["O", "1a", 0.4832, 0.9278, 0.9831], ["O", "1a", 0.5094, 0.0486, 0.5049], ["O", "1a", 0.7313, 0.7333, 0.7146], ["O", "1a", 0.7273, 0.7217, 0.2697], ["O", "1a", 0.7557, 0.2409, 0.7787], ["O", "1a", 0.7638, 0.2391, 0.2147], ["O", "1a", 0.9906, 0.5508, 0.9903], ["O", "1a", 0.9925, 0.4306, 0.4983]], "relaxed_in": "r²SCAN", "before_relaxation": {"source": "a calculated one from the Materials Project", "space_group": "P1", "cell": {"a": 5.592, "b": 5.611, "c": 7.883, "alpha": 89.96, "beta": 89.96, "gamma": 89.94}, "sites": [["Sr", "1a", 0, 0, 0], ["Sr", "1a", 0.4846, 0.4967, 0.4901], ["La", "1a", 0.5038, 0.4923, 0.0077], ["La", "1a", 0.974, 0.9826, 0.4816], ["Mg", "1a", 0.4904, 0.9959, 0.2442], ["Ti", "1a", 0.4879, 0.9962, 0.743], ["Ti", "1a", 0.9908, 0.4951, 0.7462], ["Ti", "1a", 0.9939, 0.4946, 0.2453], ["O", "1a", 0.2183, 0.7558, 0.281], ["O", "1a", 0.2238, 0.7624, 0.7074], ["O", "1a", 0.2535, 0.2725, 0.21], ["O", "1a", 0.2597, 0.2651, 0.7824], ["O", "1a", 0.4927, 0.9167, 0.9838], ["O", "1a", 0.5037, 0.0501, 0.5063], ["O", "1a", 0.7418, 0.7407, 0.7095], ["O", "1a", 0.7436, 0.7337, 0.2775], ["O", "1a", 0.7492, 0.2466, 0.7822], ["O", "1a", 0.7553, 0.2503, 0.2131], ["O", "1a", 0.9893, 0.5531, 0.9911], ["O", "1a", 0.9945, 0.4205, 0.4997]]}}, "notes_on_the_results": {"notes": ["Through its 12 O, each Sr shares faces with 6 La, 2 Mg and 6 Ti, and corners with 12 Sr. Through its 12 O, La1 shares faces with 6 Sr, 2 Mg and 6 Ti, and corners with 11 La. Through its 11 O, La2 shares faces with 6 Sr, 2 Mg and 4 Ti, edges with 2 Ti, and corners with 11 La. Through its 6 O, Mg shares faces with 4 Sr and 4 La, and corners with 6 Ti. Through its 6 O, Ti1 shares faces with 4 Sr and 3 La, an edge with 1 La, and corners with 2 Mg and 4 Ti (Ti–O–Ti 160 to 167°). Through its 6 O, Ti2 shares faces with 4 Sr and 3 La, an edge with 1 La, and corners with 6 Ti (Ti–O–Ti 159 to 167°). Through its 6 O, Ti3 shares faces with 4 Sr and 4 La, and corners with 4 Mg and 2 Ti (Ti–O–Ti 159 to 162°).", "The formation energy is relative to fcc Sr (ferromagnetic in r²SCAN, unlike the real metal; the moments lower that metal by about 8 meV per Sr atom), double hcp La, hcp Mg, ω-Ti (lower in r²SCAN than its usual form) and O₂ molecules.", "Another structure of this formula, one from the Materials Project in space group P2_1/c, lies 4 meV per atom above the crystal, which counts as a tie, and has nearly the same volume.", "No moments survive from a start with parallel spins.", "Whether the band gap is direct is left open, since the calculated cell is nearly 2 copies of a smaller one, whose bands it folds together."]}, "run_times": {"relaxation_and_ground_state": ["The learned potential PET-MAD, first guess at the structure, which DFT may not use (20 atoms): 16 s on 4 vCPUs (Intel Xeon).", "r²SCAN single point (20 atoms, 36 k-points, spin-polarised): 14 s on 16 vCPUs (AMD EPYC).", "r²SCAN single point (20 atoms, 150 k-points): 73 s on 4 vCPUs (Intel Xeon Platinum 8375C).", "r²SCAN relaxation (20 atoms, 36 k-points, 6 steps): 40 s on 4 vCPUs (Intel Xeon Platinum 8488C).", "r²SCAN single point with band energies (20 atoms, 36 k-points, bands at 146 k-points): 36 s on 4 vCPUs (AMD EPYC 9R45).", "r²SCAN single point with band energies (20 atoms, 36 k-points, bands at 36 k-points): 18 s on 16 vCPUs (Intel Xeon Platinum 8175M).", "Together these used 20 vCPU-minutes."]}}